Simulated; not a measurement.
{"formula": "La(CO3)F", "space_group": "P-62m", "property": "point defect", "of": {"defect": "O vacancy", "site": ["O", "3g", 0.4231, 0, 0.5]}, "method": {"name": "r²SCAN supercell at one k-point, searched from several starting structures in PBEsol, corrected for its size, and set against HSE06's band edges", "program": "VASP 6.6.1, with our DFT code for the band edges and the permittivity, and pydefect 0.10.1 for the correction", "known_error": "Seven anion vacancies' levels were 0.6 eV from measured ones on average; formation energies were 0.5 eV off for Schottky and Frenkel pairs, nearly all in halides, and a like calculation of neutral oxygen vacancies was 0.8 eV off."}, "notes": ["The remaining notes are on the crystal's structure and ground state.", "The gap in r²SCAN is typically 20 to 30% too narrow, by our tests."], "caution": "Some of these results are doubtful; see the notes after them.", "structure": {"cell": {"a": 7.254, "c": 4.922}, "sites": [["La", "3f", 0.3271, 0, 0], ["C", "3g", 0.6015, 0, 0.5], ["O", "3g", 0.4231, 0, 0.5], ["O", "6i", 0.6853, 0, 0.2715], ["F", "1a", 0, 0, 0], ["F", "2c", "1/3", "2/3", 0]], "relaxed_in": "r²SCAN", "starting_structure": "a calculated one from the Materials Project"}, "values": {"host_band_gap_eV": 6.84, "stable_charges": [2, 1, 0, -1, -2], "transition_levels": [{"charges": "+2/+1", "above_valence_band_eV": 2.58, "below_conduction_band_eV": 4.25}, {"charges": "+1/0", "above_valence_band_eV": 2.77, "below_conduction_band_eV": 4.06}, {"charges": "0/-1", "above_valence_band_eV": 5.58, "below_conduction_band_eV": 1.26}, {"charges": "-1/-2", "above_valence_band_eV": 5.84, "below_conduction_band_eV": 1.0}], "formation_energy_with_fermi_level_at_valence_band_top_eV": {"+2": -3.4, "+1": -0.82, "0": 1.96, "-1": 7.54, "-2": 13.38}, "formation_energy_with_fermi_level_in_mid_gap_eV": 1.96, "growth_for_these_energies": {"favours_the_defect": "most", "chemical_potentials_from_elements_at_0_K_eV": {"O": -2.56}, "in_equilibrium_with": ["elemental C", "solid LaOF from the Materials Project"]}, "opposite_growth": {"chemical_potentials_from_elements_at_0_K_eV": {"O": -1.1}, "in_equilibrium_with": ["O₂ gas at 1000 K and 1 bar"], "adds_to_formation_energy_eV": 1.46}, "unpaired_electrons": {"+2": 0, "+1": 1, "0": 0, "-1": 1, "-2": 0}, "capture_of_a_carrier": {"charge_before": 1, "captures": "electron", "zero_phonon_line_eV": 4.07, "relaxation_energy_eV": 1.83, "mean_phonon_energy_meV": 96, "huang_rhys_factor": null, "classical_barrier_to_nonradiative_capture_eV": 0.68, "emission_peak_if_radiative_eV": 2.24, "emission_width_at_300_K_eV": 1.01}}, "ground_state": {"method": "r²SCAN", "program": "our DFT code", "energy_above_hull_meV_per_atom": 0, "magnetic_order": "none"}, "notes_on_the_results": {"notes": ["The perfect crystal gains by a distortion that a defect or a carrier set off in another calculation, so it is probably unstable at 0 K, and these numbers are for the undistorted form.", "Charges from +2 to −2 were calculated, in a supercell of 108 atoms whose images lie 9.8 Å apart. There, at one mean-value k-point, away from Γ, VASP relaxed ten defect structures with PBEsol, and then, with r²SCAN, the best at each charge that the defect held. A relaxation stops, often at its first step in the second functional, once it is predicted to gain under 4 meV more in the first or 8 meV in the second, and that gain is counted. One that runs out of steps may have up to 50 meV left. The size correction (after Kumagai and Oba) uses a static permittivity of 12.6 to 13.6 by axis. Of two sites it is on the one that is lowest at a charge of +2, by 0.32 eV in PBEsol. Its other charges were started only there, and on another site its levels may differ.", "Aligned by the mean electrostatic potential, HSE06's valence-band top lies 0.85 eV below r²SCAN's, and its conduction-band bottom 1.06 eV above r²SCAN's, whose gap is 4.93 eV with the supercell's settings. Unless it is said below, a deep level stays put while those edges move, so its depth changes by that edge's shift.", "At a charge of +2, its nearest C (at first 1.29 Å away) moves about 0.2 Å outwards. At a charge of +1, with one unpaired electron and 92% of the atoms' spin on one C and two O, its nearest C (at first 1.29 Å away) moves about 0.3 Å inwards. At a charge of 0, its nearest C (at first 1.29 Å away) moves about 0.5 Å inwards. At a charge of −1, with one unpaired electron and 48% of the atoms' spin on one C, its nearest C (at first 1.29 Å away) moves about 0.25 Å inwards. At a charge of −2, its nearest C (at first 1.29 Å away) moves about 0.2 Å inwards.", "At a charge of +1 the defect can capture an electron from the conduction-band bottom, which frees 4.07 eV. The atoms then move, by 4.3 amu^½ Å in mass-weighted distance, and give 1.83 eV to phonons, so the emission peaks at 2.24 eV. Of that relaxation, 0.44 eV is the correction for the cell's size, mostly for the ions' polarisation beyond it. The motion and its forces are only those within the cell. By the forces that set off that motion, the phonons' mean energy is 96 meV, and so the Huang–Rhys factor is 19. That makes the band 0.99 eV wide at half its height in the cold, and 1.01 eV at 300 K. The two states' parabolas cross 0.68 eV up, which is the classical barrier to capture without light. Any error in HSE06's gap passes into these energies. Stiff modes rule the phonons' mean energy, and far softer ones the atoms' motion, so that Huang–Rhys factor can't be trusted. In our tests in GaN, this method's emission peaks were 0.15 to 0.9 eV too low.", "Much of the conduction-band bottom lies on La, whose 4f levels r²SCAN misplaces, so the defect's levels are less sure than usual.", "F₂ and O₂ are taken as no richer than at 1000 K and 1 bar, and all else is at 0 K. With the Fermi level less than 1.70 eV above the valence-band top, or less than 0.15 eV below the conduction-band bottom, its energy is below zero, so it would form until it had pushed the Fermi level back.", "The level (−1/−2) lies inside r²SCAN's own conduction band, and would leave the gap if it moved with that edge to HSE06's. The charge +1 is stable by only 0.09 eV, which is within this method's error, so it may not be stable at all. HSE06 often makes so wide a gap too narrow, by a few tenths of an eV or, in the widest, by over 2 eV, so levels may lie further from one edge or both than is given, and one just inside the true gap may be missed. The edges' error also passes into the formation energies of charged states, and of those with a shallow or localised carrier."]}, "run_times": {"this_property": ["Our DFT code, r²SCAN single point (18 atoms, 80 k-points): 11 s on 4 vCPUs (AMD EPYC).", "Our DFT code, HSE06 single point with band energies (18 atoms, 36 k-points, bands at 2 k-points): 55 s on 16 vCPUs (AMD EPYC).", "Our DFT code, r²SCAN single point with band energies (18 atoms, 96 k-points, bands at 4 k-points): 11 s on 4 vCPUs (AMD EPYC).", "Our DFT code, r²SCAN DFPT Γ-point phonons, permittivity and Born charges with their ground state (18 atoms, 80 k-points, further k-points of its own for the field's response): 50 s on 16 vCPUs (AMD EPYC).", "pydefect, finite-size charge corrections, 16 runs: 2 to 3 s each on 4 vCPUs, summing to 41 s.", "Its runs, timed or not, include those on the perfect crystal, and any on an element, but not those behind its hull of competing phases."]}}